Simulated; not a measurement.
{"formula": "Na4CuAgP2", "space_group": "C2/m", "property": "spin–orbit splittings at the band edges", "method": {"name": "r²SCAN with spin–orbit coupling", "program": "dft", "known_error": "In our tests on 11 semiconductors with no atom heavier than tellurium, r²SCAN's split-off energies were typically 5% under the measured ones (in Carrier and Wei, arXiv:cond-mat/0403409), while its gaps are usually too narrow, and its spin splittings have had only one test against measurement (Sakano et al., arXiv:1205.3005)."}, "notes": ["The bands, and so the gap, were made self-consistent with spin–orbit coupling, with no atom moved.", "The crystal has an inversion, which with time reversal keeps every level twofold, so no band's spins are split.", "Coordinates of k are in the reciprocal axes of the conventional cell."], "structure": {"cell": {"a": 7.048, "b": 8.631, "c": 5.367, "beta": 92.27}, "sites": [["Na", "8j", 0.1411, 0.3256, 0.2477], ["Cu", "2a", 0, 0, 0], ["Ag", "2c", 0, 0, 0.5], ["P", "4i", 0.2695, 0, 0.2313]], "relaxed_in": "r²SCAN", "starting_structure": "a calculated one from the Open Quantum Materials Database"}, "values": {"r²SCAN_gap_without_the_coupling_eV": 0.96, "r²SCAN_gap_with_the_coupling_eV": 0.95, "valence_top_at": "zone-boundary point k = (0, 1, 0)", "conduction_bottom_at": "Γ", "valence_spin_splitting_meV": 0, "valence_spin_splitting_coefficient_α_eV_Å": 0, "conduction_spin_splitting_meV": 0, "conduction_spin_splitting_coefficient_α_eV_Å": 0}, "ground_state": {"method": "r²SCAN", "program": "dft", "energy_above_hull_meV_per_atom": 0, "magnetic_order": "none"}, "notes_on_the_results": {"notes": ["Without the coupling, neither edge is a threefold level that lies clear of the other bands, so no split-off energy is given.", "The remaining notes are on the crystal's structure and ground state.", "At its size, the gap in r²SCAN is typically 20 to 40% too narrow, by our tests, and can be under half the real one."]}, "run_times": {"this_property": ["r²SCAN+SOC single point with band energies (8 atoms, 96 k-points, with a search for the band edges over many further k-points): 11 s on 16 vCPUs (Intel Xeon)."]}}